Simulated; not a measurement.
{"formula": "Ba2GaSbO", "space_group": "P2_1/m", "property": "electric field gradients and quadrupole couplings", "method": {"name": "r²SCAN+rVV10", "program": "dft", "known_error": "In our tests on 74 crystals, 83 quadrupole couplings of various elements lay typically 10% from the measured ones, and within 25% four times in five, though small ones can be far off."}, "notes": ["The gradients are for atoms at rest. Vzz is the tensor's principal value of largest size. A coupling is the size of eQVzz/h, for the isotope's tabulated quadrupole moment Q (Stone, IAEA, INDC(NDS)-0833, 2021). A site's number counts its element's sites in the structure's order.", "Spin–orbit coupling is left out, which can move the gradients at and beside Sb. In our tests it moved some heavy elements' by next to nothing, and Bi's in Bi₂Se₃ by over half."], "caution": "The crystal's structure or ground state is in some doubt; see the notes after the results.", "values": {"sites": {"Ba1": {"Vzz_1e21_V_per_m2": -8.51, "asymmetry": 0.31, "isotope": "137Ba", "quadrupole_coupling_size_MHz": 48.6, "highest_NQR_line_MHz": 24.7}, "Ba2": {"Vzz_1e21_V_per_m2": -15.6, "asymmetry": 0.63, "isotope": "137Ba", "quadrupole_coupling_size_MHz": 88.9, "highest_NQR_line_MHz": 47.3}, "Ga": {"Vzz_1e21_V_per_m2": -10.2, "asymmetry": 0.22, "isotope": "69Ga", "quadrupole_coupling_size_MHz": 42.1, "highest_NQR_line_MHz": 21.2}, "Sb": {"Vzz_1e21_V_per_m2": -17.1, "asymmetry": 0.37, "Vzz_axis": "at 89° to its shortest bond (to Ga)", "isotope": "121Sb", "quadrupole_coupling_size_MHz": 224, "highest_NQR_line_MHz": 65.7}, "O": {"Vzz_1e21_V_per_m2": 5.3, "asymmetry": 0.22, "isotope": "17O", "quadrupole_coupling_size_MHz": 3.28, "highest_NQR_line_MHz": 0.976}}}, "structure": {"cell": {"a": 6.807, "b": 4.539, "c": 9.98, "beta": 104.46}, "sites": [["Ba", "2e", 0.1864, 0.25, 0.4088], ["Ba", "2e", 0.7045, 0.25, 0.9135], ["Ga", "2e", 0.649, 0.25, 0.3235], ["Sb", "2e", 0.1736, 0.25, 0.7881], ["O", "2e", 0.3729, 0.25, 0.2205]], "relaxed_in": "r²SCAN+rVV10", "starting_structure": "a calculated one from the Alexandria database"}, "ground_state": {"method": "r²SCAN+rVV10", "program": "dft", "energy_above_hull_meV_per_atom": 60, "magnetic_order": "none"}, "notes_on_the_results": {"notes": ["By Löwdin's projections, Sb's p orbital along the axis of Vzz holds 1.39 electrons, and the two across it 1.20 each on average. These counts move charge from anions to cations, so they compare only between sites with like neighbours, and to about 0.03 electron. In our tests an imbalance of under 0.2 electron followed the gradient poorly.", "The remaining notes are on the crystal's structure and ground state.", "In r²SCAN+rVV10, a gap as narrow as this crystal's is often half the real one, or less."]}, "run_times": {"this_property": ["r²SCAN+rVV10 single point with electric field gradients (10 atoms, 120 k-points): 21 s on 4 vCPUs (AMD EPYC).", "r²SCAN+rVV10 single point (10 atoms, 120 k-points): 30 s on 4 vCPUs (AMD EPYC).", "Together these used 3.4 vCPU-minutes."]}}